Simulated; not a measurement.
{"formula": "Ba2Cu2NpS5", "space_group": "C2/m", "property": "orbital make-up of the electronic states", "method": {"name": "r²SCAN, with Löwdin's projections of the states", "program": "our DFT code", "known_error": "In our tests on 61 crystals, our DFT code and VASP agreed within 0.05 eV on a centre and 1 point on a share nine times in ten, but another choice of orbitals often changes a share by 10 to 60% of itself, and typically moves a centre by 0.1 eV, or by 0.3 for an early metal's d and 0.7 for a metal's p."}, "notes": ["Our DFT code projects the states on free atoms' orbitals, made orthogonal by Löwdin's method, and our own script averages over energy, so counts and shares are approximate.", "A shell's centre is the mean energy of the middle 80% of its filled states, over all its element's atoms, and its marks are the means around their 10% and 90% points. Its count includes its share of the bonds, so a formally empty shell has one too.", "Energies are from the valence-band top, and states are counted down to −12 eV, or −17 for Ba 5p, Np 6d and S 3p. A shell may have gaps between its marks, so its centre is a mean and needn't be a level. Weight in a distant band can pull a mark far out, and the centre too.", "In reality the 5f states of Np are much changed by spin–orbit coupling and by correlation, which are left out, so their figures are only a rough guide.", "The shares of the highest filled and the lowest empty state are means over any states that are degenerate with them. Those within 0.3 eV can differ, since a flatter band nearby can outweigh that state.", "The rest of the states lies in shells that aren't named, such as most elements' outer s, or in no orbital, as between the atoms. Most metals' empty p shells aren't projected on, so their neighbours' counts and shares take in part of that weight.", "The empty d shell of Ba is projected on for the shares, and not for the counts.", "The d shells of Ba and Np are wide enough to take in part of the neighbours' states, so their weight in the filled states can be too high.", "These states are calculated without spin–orbit coupling, which would split Ba 5p.", "The remaining notes are on the crystal's structure and ground state.", "A partly filled 5f shell has several states in r²SCAN, and a calculation can end in one that is up to 0.1 eV per atom above the lowest, with another gap and another ranking of the magnetic orders.", "The ground state's moments on neptunium are the spins alone, without the orbital moments that spin–orbit coupling brings. The real moments on neptunium, and their order, may be quite different, or they may vanish.", "r²SCAN puts the filled 5f levels of neptunium too high and the empty ones too low, so the real gap may be much wider than r²SCAN's.", "With spin–orbit coupling a gap in r²SCAN is usually too narrow, so it needn't be nearer the real one than the gap without.", "r²SCAN can choose the wrong magnetic order, or give one to a crystal that really has none."], "caution": "The crystal's structure or ground state is in some doubt; see the notes after the results.", "structure": {"cell": {"a": 13.639, "b": 4.076, "c": 9.35, "beta": 115.97}, "sites": [["Ba", "4i", 0.1769, 0, 0.6986], ["Cu", "4i", 0.4472, 0, 0.7025], ["Np", "2a", 0, 0, 0], ["S", "2d", 0, 0.5, 0.5], ["S", "4i", 0.1432, 0, 0.3071], ["S", "4i", 0.3891, 0, 0.0649]], "relaxed_in": "r²SCAN", "starting_structure": "a calculated one, made by putting other elements into a structure from the Materials Project or the Crystallography Open Database and relaxing it with the learned potential PET-OMat"}, "values": {"filled_shells": {"Ba 5p": {"electrons_per_atom": 6.0, "centre_eV": -12.86, "lower_mark_eV": -13.7, "upper_mark_eV": -11.8}, "Cu 3d": {"electrons_per_atom": 9.7, "centre_eV": -1.99, "lower_mark_eV": -3.7, "upper_mark_eV": -0.7}, "Np 6d": {"electrons_per_atom": 2.4, "centre_eV": null, "lower_mark_eV": null, "upper_mark_eV": -1.5}, "Np 5f": {"electrons_per_atom": 4.0, "centre_eV": -1.05, "lower_mark_eV": -2.6, "upper_mark_eV": -0.5}, "S 3p": {"electrons_per_atom": 5.0, "centre_eV": -2.99, "lower_mark_eV": -4.6, "upper_mark_eV": -0.8}}, "shares_within_0.3_eV_of_the_valence_band_top_percent": {"S 3p": 43, "Cu 3d": 40, "Np 5f": 8, "Ba 5d": 4, "Np 6d": 2, "the rest": 4}, "shares_within_0.3_eV_of_the_conduction_band_bottom_percent": {"Np 5f": 76, "S 3p": 12, "Cu 3d": 4, "Ba 5d": 3, "Np 6d": 2, "the rest": 3}, "shares_of_the_highest_filled_state_percent": {"S 3p": 50, "Cu 3d": 38, "Np 5f": 9, "Ba 5d": 2, "the rest": 2}, "shares_of_the_lowest_empty_state_percent": {"Np 5f": 80, "S 3p": 11, "Ba 5d": 3, "Cu 3d": 2, "the rest": 3}}, "ground_state": {"method": "r²SCAN", "program": "our DFT code", "energy_above_hull_meV_per_atom": 0, "magnetic_order": "antiferromagnetic", "kind_of_order_is_decided_in_this_method": false}, "notes_on_the_results": {"notes": ["Part of Np 6d lies far down, among the s bands, which pull its lower mark down to −13.0 eV, and can pull its centre too, which comes out at −4.90 eV, so neither is given as a value.", "The highest energy at which Ba 5p holds most of the states is −12.57 eV, with no empty range between that and the next filled states.", "The remaining notes are on the crystal's structure and ground state.", "The magnetic order is undecided, since the lowest states are too close to rank with confidence.", "The gap depends on the order: in r²SCAN and on the same k-points, another state, with a net moment of 3.0 μB per formula unit, has a gap that is 0.07 eV narrower."]}, "run_times": {"this_property": ["Our DFT code, r²SCAN single point with density of states, 2 runs (20 atoms, 192 k-points, 980-point k-mesh for the density of states, spin-polarised): 5.0 to 7.6 min each on 16 vCPUs.", "Of these, the runs added for the analysis of the shells (methods run: r²SCAN) used 80 vCPU-minutes.", "Of these, the runs added for the analysis of the band edges (methods run: r²SCAN) used 2.0 vCPU-hours.", "A calculation may also rest on runs that weren't added for it."]}}